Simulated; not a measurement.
{"molecule": "Mo(O)H2", "what": "How dihydridooxomolybdenum ionises, takes up an electron and breaks into ions, in the gas", "formula": "H2MoO", "about": "Each species is calculated as one molecule in vacuum, in its lowest form found. Molecules are chosen to fill series, and some have never been made.", "series": ["The ions of M(O)H2, in the gas", "The ions of Mo(O)X2, in the gas", "The ions of MoOₙH2, in the gas", "The ions of Mo(O)Hₙ, in the gas", "Ions by the loss of O from M(O)H2, in the gas", "Ions by the loss of O from Mo(O)X2, in the gas", "Ions by the loss of O from Mo(O)Hₙ, in the gas", "Ions by the loss of H from M(O)H2, in the gas", "Ions by the loss of X from Mo(O)X2, in the gas", "Ions by the loss of H from MoOₙH2, in the gas"], "method": {"program": "PySCF 2.15.1, with density fitting. Our own code converges most of its orbitals, by direct minimisation, moves the atoms, and does some of its sums in a faster order.", "structures": "Relaxed in ωB97X-D3(BJ) and def2-TZVP (def2-SVP on C and H past 12 atoms), with core potentials beyond Kr, and with diffuse s and p functions for an anion. Differences of its forces gave the harmonic vibrations. Hirshfeld's charges and spins rest on spherical, spin-restricted Hartree–Fock atoms in their ground configurations, with fractional fillings.", "search": "A neutral's shapes, conformers and spins were searched with the learned potential OrbMol-v2, and then with DFT. Each ion was relaxed in its likely spins, first in def2-SVP, from the neutral's structure, from forms that the potential proposed and, with up to 8 atoms, from stretched and bent ones. It's the lowest form that any start reached, even if its bonds changed. Other isomers weren't searched for, and may lie lower.", "energies": "Differences of single points on those structures, with all electrons and scalar relativity (X2C), in x2c-TZVPPall with diffuse s, p and d functions (on H, x2c-TZVPall with a diffuse s). Each electronic state is the lowest found in ωB97X-D3(BJ), and the other methods start from it. Open shells are unrestricted, and so is a singlet where that was found to lower it. The main method is ωB97M-V, whose VV10 term is added after convergence, and B2GP-PLYP is a double hybrid. Each species has the spin that is lowest in ωB97M-V, unless all three other functionals put another lower. PBE0, and r²SCAN more so, tend to spread a hole or an extra electron too widely, which makes such ions too stable. An anion counts only if it holds its electron, in ωB97M-V and at its own structure, since the energy of one that doesn't depends on the basis.", "CCSD(T)": "On BHandHLYP's determinant of the same state, in x2c-QZVPPall with diffuse s to f functions (on H, x2c-TZVPPall with diffuse s and p). The empty orbitals are cut to the natural ones with fillings over about 10⁻⁴, and MP2 adds the rest. The valence is correlated, with the outer core of groups 1 to 12 and the filled d shell of groups 13 and 14. It isn't extrapolated to a complete basis.", "shared_terms": "Every method's value includes the same spin–orbit shift, from two-component X2C with Boettger's screening, in a split-valence basis, with 30% exact and 70% non-collinear Slater exchange, whose spin part is scaled where a transition metal's spin would otherwise change. In tests that scaling itself lowered a state by up to 0.14 eV (2% of an ionisation energy), and which states had it isn't recorded. The shift can also miss much of a degenerate level's lowering, which matters most in small radicals of heavy metals. Adiabatic values and thresholds are for 0 K, with the same unscaled zero-point energies. Vertical ones have none. An affinity is positive where the anion lies below the neutral."}, "checks_against_measurements": ["On 24 measured vertical ionisation energies of transition metals' compounds (d⁰ and d¹⁰ halides and oxides, metallocenes and two carbonyls), ωB97M-V is off by a mean of 0.22 eV (2.3%), which passes the limit of 5% that was set beforehand, as do its trends. It had no case like this one, so this counts as unchecked.", "On 23 measured adiabatic ionisation energies of transition metals' compounds (small oxides, carbonyls, Cp compounds and three monofluorides), ωB97M-V is off by a mean of 0.22 eV (2.9%), which passes the limit of 5% that was set beforehand, as do its trends. It had no case like this one, so this counts as unchecked.", "On 36 measured adiabatic electron affinities of transition metals' compounds (mostly oxides and carbonyls, with only two halides), ωB97M-V is off by a mean of 0.20 eV (9.8%), which passes the limit of 12% that was set beforehand, as do its trends. It had no case like this one, so this counts as unchecked.", "On 14 measured vertical detachment energies (two thirds of them of metal halides' closed-shell anions), ωB97M-V is off by a mean of 0.13 eV (2.7%), but that is too few to judge. It gave no value for 1 more. Its mean signed error is -2.0%, and its largest is 0.22 eV. Its differences between related molecules are 17% off, and 5 of the 5 that are clearly not zero have the right sign. The other methods' mean errors are PBE0-D3(BJ) 11.1% on 14, r²SCAN-D4 15.0% on 14, B2GP-PLYP-D3(BJ) 5.4% on 14, CCSD(T) 1.2% on 14.", "On 16 measured thresholds of dissociative ionisation (of halomethanes, three hydrides and three carbonyls), ωB97M-V is off by a mean of 0.25 eV (2.1%), which passes the limit of 3% that was set beforehand, as do its trends. It had no case like this one, so this counts as unchecked.", "Vertical affinities and the other thresholds have no check of their own."], "check_of_the_search": "120 of these molecules, of up to 25 atoms, were drawn at random and calculated again from other starts, with twice the search. Of 63 main-group ones, 59 kept their ionisation energies and adiabatic affinity within 0.05 eV (about 0.5% of an ionisation energy), and in 1 a value changed by over 0.2 eV or only one search found the ion. Of 57 with a transition metal, 54 kept their ionisation energies and adiabatic affinity within 0.05 eV (about 0.5% of an ionisation energy), and in none a value changed by over 0.2 eV or only one search found the ion.", "check_in_a_second_code": "Psi4 1.11 repeated ωB97M-V's single points for 56 small molecules drawn at random, from its own first guess and with no search for the electronic state. Of 99 adiabatic ionisation energies and affinities, 88 agree within 0.02 eV (about 0.2% of an ionisation energy, or 1% of an affinity), and 9 differ by over 0.1 eV. In 8 of those Psi4's total energies are the higher, as they would be if it stopped in a higher state. The median difference is 0.3 meV. ", "doubts": ["Some of these results are doubtful; see the notes after them."], "ionisation": {"vertical_ionisation_energy": {"eV": {"ωB97M-V": 9.46, "PBE0-D3(BJ)": 9.49, "r²SCAN-D4": 9.39, "B2GP-PLYP-D3(BJ)": 9.45, "CCSD(T)": 9.46}, "agreement": "They agree on its sign, and span 0.10 eV (1% of ωB97M-V's).", "of_which_eV": {"spin–orbit": 0.0}}, "adiabatic_ionisation_energy": {"eV": {"ωB97M-V": 8.33, "PBE0-D3(BJ)": 8.34, "r²SCAN-D4": 8.31, "B2GP-PLYP-D3(BJ)": 8.16, "CCSD(T)": 8.23}, "agreement": "They agree on its sign, and span 0.18 eV (2% of ωB97M-V's).", "of_which_eV": {"zero-point": 0.06, "spin–orbit": 0.01}}, "the_ion's_relaxation_from_the_neutral's_structure_in_ωB97M-V_eV": -1.19, "the_orbital_that_is_emptied_in_ωB97M-V": {"percent_on": {"Mo 4d": 60, "Mo 5s": 23, "H 1s": 10, "O 2p": 4}, "rms_radius_Å": 1.4, "without_that_electron_it_is_a": "doublet"}}, "attachment": {"vertical_electron_affinity": {"eV": {"ωB97M-V": 1.34, "PBE0-D3(BJ)": 1.16, "r²SCAN-D4": 1.21, "B2GP-PLYP-D3(BJ)": 1.23, "CCSD(T)": 1.31}, "agreement": "They agree on its sign, and span 0.18 eV (13% of ωB97M-V's).", "of_which_eV": {"spin–orbit": 0.01}}, "adiabatic_electron_affinity": {"eV": {"ωB97M-V": 1.41, "PBE0-D3(BJ)": 1.26, "r²SCAN-D4": 1.31, "B2GP-PLYP-D3(BJ)": 1.31, "CCSD(T)": 1.37}, "agreement": "They agree on its sign, and span 0.15 eV (11% of ωB97M-V's).", "of_which_eV": {"zero-point": 0.03, "spin–orbit": 0.01}}, "anion's_vertical_detachment_energy": {"eV": {"ωB97M-V": 1.43, "PBE0-D3(BJ)": 1.28, "r²SCAN-D4": 1.31, "B2GP-PLYP-D3(BJ)": 1.31, "CCSD(T)": 1.35}, "agreement": "They agree on its sign, and span 0.15 eV (10% of ωB97M-V's).", "of_which_eV": {"spin–orbit": 0.01}}, "the_ion's_relaxation_from_the_neutral's_structure_in_ωB97M-V_eV": -0.04, "the_extra_electron's_orbital_in_the_relaxed_anion_in_ωB97M-V": {"percent_on": {"Mo 4d": 70, "Mo 5s": 26}, "rms_radius_Å": 1.7, "without_that_electron_it_is_a": "triplet"}}, "breaking": {"a_threshold_is": "The least energy that an electron has to bring, for two parts at rest in their lowest forms. An ion can appear later than that, since no barrier or rate of breaking is calculated, and attachment happens only at the molecule's resonances, which aren't calculated either. A negative threshold means that the step gives out energy. To break a bond into neutrals or an ion pair, an electron usually has to excite the molecule first, which can take several eV more than the energy given. Only the breaks that are listed were calculated, and another, such as one within a ligand or the loss of H2 or HX, may need less.", "breaks": [{"parts": [{"species": "MoH2", "name": "molybdenum dihydride", "spins": {"MoH2": "quintet", "MoH2⁺": "sextet", "MoH2⁻": "sextet"}, "in_ωB97M-V_eV": {"adiabatic ionisation energy, to MoH2⁺ (rearranged)": 7.0, "adiabatic electron affinity": 1.02}, "notes": ["MoH2⁺ has 1 new H–H contact at a bonding distance (0.77 Å).", "In the search's def2-SVP, the lowest form with the neutral's bonds is a quartet 0.9 eV higher, which may not be a minimum."]}, {"species": "O", "name": "oxygen atom", "spins": {"O": "triplet", "O⁺": "quartet", "O⁻": "doublet"}, "in_ωB97M-V_eV": {"adiabatic ionisation energy": 13.79, "adiabatic electron affinity": 1.47}}], "thresholds": [{"bond dissociation energy at 0 K": "Mo(O)H2 → MoH2 + O", "eV": {"ωB97M-V": 6.34, "PBE0-D3(BJ)": 6.16, "r²SCAN-D4": 6.45, "B2GP-PLYP-D3(BJ)": 6.64, "CCSD(T)": 6.57}, "agreement": "They agree on its sign, and span 0.48 eV (8% of ωB97M-V's).", "of_which_eV": {"zero-point": -0.13, "spin–orbit": 0.01}}, {"dissociative ionisation": "e⁻ + Mo(O)H2 → MoH2⁺ (rearranged) + O + 2 e⁻", "eV": {"ωB97M-V": 13.34, "PBE0-D3(BJ)": 13.28, "r²SCAN-D4": 13.77, "B2GP-PLYP-D3(BJ)": 13.6, "CCSD(T)": 13.58}, "agreement": "They agree on its sign, and span 0.49 eV (4% of ωB97M-V's).", "of_which_eV": {"zero-point": -0.03, "spin–orbit": 0.01}, "dissociation_energy_of_Mo(O)H2⁺_into_these_in_ωB97M-V_eV": 5.01}, {"dissociative ionisation": "e⁻ + Mo(O)H2 → MoH2 + O⁺ + 2 e⁻", "eV": {"ωB97M-V": 20.13, "PBE0-D3(BJ)": 19.99, "r²SCAN-D4": 20.14, "B2GP-PLYP-D3(BJ)": 20.29, "CCSD(T)": 20.07}, "agreement": "They agree on its sign, and span 0.30 eV (1% of ωB97M-V's).", "of_which_eV": {"zero-point": -0.13, "spin–orbit": 0.01}, "dissociation_energy_of_Mo(O)H2⁺_into_these_in_ωB97M-V_eV": 11.8}, {"dissociative attachment": "e⁻ + Mo(O)H2 → MoH2⁻ + O", "eV": {"ωB97M-V": 5.33, "PBE0-D3(BJ)": 5.18, "r²SCAN-D4": 5.48, "B2GP-PLYP-D3(BJ)": 5.71, "CCSD(T)": 5.49}, "agreement": "They agree on its sign, and span 0.53 eV (10% of ωB97M-V's).", "of_which_eV": {"zero-point": -0.2, "spin–orbit": 0.01}, "dissociation_energy_of_Mo(O)H2⁻_into_these_in_ωB97M-V_eV": 6.73}, {"dissociative attachment": "e⁻ + Mo(O)H2 → MoH2 + O⁻", "eV": {"ωB97M-V": 4.87, "PBE0-D3(BJ)": 4.8, "r²SCAN-D4": 4.96, "B2GP-PLYP-D3(BJ)": 5.27, "CCSD(T)": 5.17}, "agreement": "They agree on its sign, and span 0.47 eV (10% of ωB97M-V's).", "of_which_eV": {"zero-point": -0.13, "spin–orbit": 0.01}, "dissociation_energy_of_Mo(O)H2⁻_into_these_in_ωB97M-V_eV": 6.28}, {"ion pair": "e⁻ + Mo(O)H2 → MoH2⁺ (rearranged) + O⁻ + e⁻", "eV": {"ωB97M-V": 11.87, "PBE0-D3(BJ)": 11.91, "r²SCAN-D4": 12.28, "B2GP-PLYP-D3(BJ)": 12.23, "CCSD(T)": 12.19}, "agreement": "They agree on its sign, and span 0.41 eV (3% of ωB97M-V's).", "of_which_eV": {"zero-point": -0.03, "spin–orbit": 0.01}}]}, {"parts": [{"species": "Mo(O)H", "name": "hydridooxomolybdenum", "spins": {"Mo(O)H": "quartet", "Mo(O)H⁺": "triplet", "Mo(O)H⁻": "quintet"}, "in_ωB97M-V_eV": {"adiabatic ionisation energy": 7.86, "adiabatic electron affinity": 1.19}}, {"species": "H", "name": "hydrogen atom", "spins": {"H": "doublet", "H⁺": "singlet", "H⁻": "singlet"}, "in_ωB97M-V_eV": {"adiabatic ionisation energy": 13.45, "adiabatic electron affinity": 0.76}}], "thresholds": [{"bond dissociation energy at 0 K": "Mo(O)H2 → Mo(O)H + H", "eV": {"ωB97M-V": 2.98, "PBE0-D3(BJ)": 2.84, "r²SCAN-D4": 2.9, "B2GP-PLYP-D3(BJ)": 2.92, "CCSD(T)": 2.97}, "agreement": "They agree on its sign, and span 0.14 eV (5% of ωB97M-V's).", "of_which_eV": {"zero-point": -0.18, "spin–orbit": 0.0}}, {"dissociative ionisation": "e⁻ + Mo(O)H2 → Mo(O)H⁺ + H + 2 e⁻", "eV": {"ωB97M-V": 10.84, "PBE0-D3(BJ)": 10.8, "r²SCAN-D4": 10.91, "B2GP-PLYP-D3(BJ)": 10.7, "CCSD(T)": 10.8}, "agreement": "They agree on its sign, and span 0.21 eV (2% of ωB97M-V's).", "of_which_eV": {"zero-point": -0.16, "spin–orbit": 0.0}, "dissociation_energy_of_Mo(O)H2⁺_into_these_in_ωB97M-V_eV": 2.51}, {"dissociative ionisation": "e⁻ + Mo(O)H2 → Mo(O)H + H⁺ + 2 e⁻", "eV": {"ωB97M-V": 16.43, "PBE0-D3(BJ)": 16.48, "r²SCAN-D4": 16.5, "B2GP-PLYP-D3(BJ)": 16.5, "CCSD(T)": 16.57}, "agreement": "They agree on its sign, and span 0.14 eV (1% of ωB97M-V's).", "of_which_eV": {"zero-point": -0.18, "spin–orbit": 0.0}, "dissociation_energy_of_Mo(O)H2⁺_into_these_in_ωB97M-V_eV": 8.1}, {"dissociative attachment": "e⁻ + Mo(O)H2 → Mo(O)H⁻ + H", "eV": {"ωB97M-V": 1.79, "PBE0-D3(BJ)": 1.63, "r²SCAN-D4": 1.62, "B2GP-PLYP-D3(BJ)": 1.84, "CCSD(T)": 1.77}, "agreement": "They agree on its sign, and span 0.22 eV (12% of ωB97M-V's).", "of_which_eV": {"zero-point": -0.2, "spin–orbit": 0.0}, "dissociation_energy_of_Mo(O)H2⁻_into_these_in_ωB97M-V_eV": 3.2}, {"dissociative attachment": "e⁻ + Mo(O)H2 → Mo(O)H + H⁻", "eV": {"ωB97M-V": 2.22, "PBE0-D3(BJ)": 2.26, "r²SCAN-D4": 2.22, "B2GP-PLYP-D3(BJ)": 2.41, "CCSD(T)": 2.25}, "agreement": "They agree on its sign, and span 0.19 eV (9% of ωB97M-V's).", "of_which_eV": {"zero-point": -0.18, "spin–orbit": 0.0}, "dissociation_energy_of_Mo(O)H2⁻_into_these_in_ωB97M-V_eV": 3.63}, {"ion pair": "e⁻ + Mo(O)H2 → Mo(O)H⁺ + H⁻ + e⁻", "eV": {"ωB97M-V": 10.08, "PBE0-D3(BJ)": 10.22, "r²SCAN-D4": 10.24, "B2GP-PLYP-D3(BJ)": 10.19, "CCSD(T)": 10.08}, "agreement": "They agree on its sign, and span 0.16 eV (2% of ωB97M-V's).", "of_which_eV": {"zero-point": -0.16, "spin–orbit": 0.0}}]}], "notes": ["In ωB97M-V the lowest dissociative ionisation here is e⁻ + Mo(O)H2 → Mo(O)H⁺ + H + 2 e⁻, at 10.84 eV. It's the lowest in the other methods too.", "In ωB97M-V the lowest dissociative attachment here is e⁻ + Mo(O)H2 → Mo(O)H⁻ + H, at 1.79 eV. It's the lowest in the other methods too."]}, "structures": [{"species": "Mo(O)H2", "spin": "triplet", "⟨S²⟩_in_ωB97M-V": 2.02, "spins_relaxed": ["singlet", "triplet"], "electronic_energies_of_other_low_spins_over_this_one_eV": {"singlet": {"ωB97M-V": 0.33, "PBE0-D3(BJ)": 0.34, "r²SCAN-D4": 0.23, "B2GP-PLYP-D3(BJ)": 0.3, "note": "This is a mixture of spins (⟨S²⟩ is 0.97 in ωB97M-V), so the pure singlet's gap may differ much. It's probably about twice as large."}}, "starts_relaxed": {"by the learned potential": 34, "by DFT": 10}, "in_ωB97X-D3(BJ)": {"parts": [{"part": "Mo", "count": 1, "Hirshfeld_charge_e": 0.66, "Hirshfeld_spin": 2.02}, {"part": "O", "count": 1, "distances_Å": {"Mo–O": 1.642}, "Hirshfeld_charge_e": -0.32, "Hirshfeld_spin": -0.05}, {"part": "H", "count": 2, "distances_Å": {"Mo–H": 1.743}, "Hirshfeld_charge_e": -0.17, "Hirshfeld_spin": 0.01}], "angles_degrees": {"H–Mo–H": [125], "H–Mo–O": [117, 118]}, "zero_point_energy_eV": 0.39, "harmonic_wavenumbers_cm⁻¹": "208 548 755 1110 1826 1848", "atoms_Å": "Mo 0.000 0.000 0.000; O -0.297 -0.121 -1.611; H 1.235 1.121 0.509; H -0.940 -1.006 1.070"}}, {"species": "Mo(O)H2⁺", "spin": "doublet", "⟨S²⟩_in_ωB97M-V": 0.76, "spins_relaxed": ["doublet", "quartet"], "starts_relaxed": {"by the learned potential": 24, "by DFT": 9}, "in_ωB97X-D3(BJ)": {"parts": [{"part": "Mo", "count": 1, "Hirshfeld_charge_e": 1.15, "Hirshfeld_spin": 1.01}, {"part": "O", "count": 1, "distances_Å": {"Mo–O": 1.602}, "Hirshfeld_charge_e": -0.13, "Hirshfeld_spin": -0.04}, {"part": "H", "count": 2, "distances_Å": {"Mo–H": 1.653}, "Hirshfeld_charge_e": -0.01, "Hirshfeld_spin": 0.02}], "angles_degrees": {"H–Mo–H": [59], "H–Mo–O": [98]}, "zero_point_energy_eV": 0.445, "harmonic_wavenumbers_cm⁻¹": "431 618 789 1196 2073 2077", "atoms_Å": "Mo 0.000 0.000 0.000; O 0.907 -1.315 -0.112; H -0.112 0.077 1.648; H -1.294 -0.664 0.786"}}, {"species": "Mo(O)H2⁻", "spin": "doublet", "⟨S²⟩_in_ωB97M-V": 0.8, "spins_relaxed": ["doublet", "quartet"], "electronic_energies_of_other_low_spins_over_this_one_eV": {"quartet": {"ωB97M-V": 0.02, "PBE0-D3(BJ)": -0.13, "r²SCAN-D4": -0.15, "B2GP-PLYP-D3(BJ)": 0.06}}, "starts_relaxed": {"by the learned potential": 40, "by DFT": 16}, "in_ωB97X-D3(BJ)": {"parts": [{"part": "Mo", "count": 1, "Hirshfeld_charge_e": -0.02, "Hirshfeld_spin": 1.0}, {"part": "O", "count": 1, "distances_Å": {"Mo–O": 1.671}, "Hirshfeld_charge_e": -0.46, "Hirshfeld_spin": -0.03}, {"part": "H", "count": 2, "distances_Å": {"Mo–H": 1.786}, "Hirshfeld_charge_e": -0.26, "Hirshfeld_spin": 0.01}], "angles_degrees": {"H–Mo–H": [128], "H–Mo–O": [116]}, "zero_point_energy_eV": 0.36, "harmonic_wavenumbers_cm⁻¹": "362 523 668 1011 1622 1626", "atoms_Å": "Mo 0.000 0.000 0.000; O -0.293 -0.132 -1.640; H 1.292 1.137 0.477; H -0.991 -1.041 1.061"}}], "notes_on_the_results": {"doubts": ["CCSD(T) is unsure, since its triples move it by 0.89 eV for e⁻ + Mo(O)H2 → MoH2⁺ (rearranged) + O + 2 e⁻ (and over 0.6 eV for 4 more thresholds).", "The methods disagree on the spin of Mo(O)H2⁻: the quartet is lower in PBE0-D3(BJ) and r²SCAN-D4, by up to 0.15 eV. The relaxed Mo(O)H2⁻ is taken as the doublet in every method.", "In the reference determinant of CCSD(T), Mo(O)H2⁻ is a mixture of spins (⟨S²⟩ is 1.12, against 0.75 for a pure doublet), which makes CCSD(T) less sure.", "The triplet of Mo(O)H⁻ lies too close to its quintet to be sure of its spin."]}, "run_times": ["search over shapes, conformers and spins, with the learned potential OrbMol-v2, 3 runs (3 to 4 atoms): 11 to 15 s each on 4 vCPUs (AMD EPYC).", "ωB97X-D3(BJ) relaxations of a neutral species, with its vibrations, and its single points in four functionals and with spin–orbit coupling, and its ions at that structure, its Hartree–Fock orbitals and its dipole in small fields, in PySCF, 5 runs (1 to 4 atoms): 6 to 487 s each on 4 vCPUs (AMD EPYC, Intel Xeon).", "CCSD(T) in a quadruple-zeta basis, in PySCF, 6 runs (3 to 4 atoms): 57 to 202 s each on 8 vCPUs (AMD EPYC, Intel Xeon).", "search over the ions' shapes, conformers and spins, with the learned potential OrbMol-v2, 3 runs (3 to 4 atoms): 19 to 31 s each on 4 vCPUs (AMD EPYC).", "ωB97X-D3(BJ) relaxations of a cation, with its vibrations, and its single points in four functionals and with spin–orbit coupling, in PySCF, 5 runs (1 to 4 atoms): 4 to 254 s each on 4 vCPUs (AMD EPYC).", "ωB97X-D3(BJ) relaxations of an anion, with its vibrations, and its single points in four functionals and with spin–orbit coupling, in PySCF, 5 runs (1 to 4 atoms): 4 to 465 s each on 4 vCPUs (AMD EPYC).", "CCSD(T) in a quadruple-zeta basis, in PySCF, 9 runs (1 to 3 atoms): 4 to 85 s each on 4 vCPUs (AMD EPYC)."]}